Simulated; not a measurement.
{"reaction": "Hf(MeCp)Et3 → Hf(MeCp)HEt2 + C2H4", "what": "β-Hydride elimination from Et in triethyl(methylcyclopentadienyl)hafnium, in the gas", "ligands": {"MeCp": "methylcyclopentadienyl", "Et": "ethyl"}, "about": "Each species is calculated as one uncharged molecule in vacuum, in its lowest form found, whatever its form in a real solid, liquid or vapour. Molecules are chosen to fill series, and some have never been made.", "series": ["β-Hydride elimination from Et in M(MeCp)Et3, in the gas", "β-Hydride elimination from X in Hf(MeCp)X3, in the gas", "β-Hydride elimination from Et in HfEt3Z, in the gas"], "method": {"program": "The DFT code, in Gaussian basis sets, with all electrons and scalar relativity (X2C).", "structures": "Shapes, conformers and spins were searched with the learned potential OrbMol-v2. The lowest few of each spin were then relaxed in PBE0-D3(BJ), which also gave the harmonic vibrations. That used x2c-TZVPPall on C and H, and the energies' basis on other atoms.", "energies": "Single points on those structures, each with a search for lower electronic states, in x2c-TZVPPall (quadruple zeta from K on) with added diffuse functions, and with no counterpoise correction. Open shells are unrestricted, and so is a singlet where that lowers it. Each species has the spin that is lowest in ωB97M-V, which is the main method. ωB97M(2) is a double hybrid.", "CCSD(T)": "On restricted Hartree–Fock orbitals, in x2c-TZVPPall, plus MP2's change on going to x2c-QZVPPall with added diffuse functions. Hf to Hg instead have cc-pwCVTZ-PP and cc-pwCVQZ-PP, with core potentials. The valence is correlated, with any shells just under it, and the rest is frozen. It isn't extrapolated to a complete basis.", "thermal_terms": "An ideal gas at 1 bar, of rigid rotors with PBE0-D3(BJ)'s unscaled harmonic vibrations. The entropy of modes under about 100 cm⁻¹ is damped by Grimme's formula. Only one conformer counts, so entropies and free energies of floppy molecules are rough. All the methods share these terms, and the spin–orbit shift.", "charges_and_bond_orders": "Intrinsic charges and spin populations come from the DFT code's own form of intrinsic atomic orbitals, and bond orders are Wiberg–Mayer indices in similar orbitals.", "spin_orbit_coupling": "Its shift is that of self-consistent two-component PBE0, in a triple-zeta basis with spin–orbit core potentials on heavy atoms. A light degenerate radical has its first-order lowering instead, and a free F, Cl or Br atom has its hydride's shift plus that lowering (an atom's from the DFT code's built-in PBE atom)."}, "check_against_measurements": "This kind of step is unchecked, as the check had no such case. On 16 measured enthalpies of reductive elimination (of H2, CH4, SiH4 or a halogen, mostly from groups 13 and 14), ωB97M-V is off by a mean of 11 kJ/mol (3.7%), and passes the marks that were set beforehand.", "check_of_the_search": "Of 139 random reactions that were searched again, with 2.5 times the effort and other random starts, 0 of 263 species and 2 of 32 saddles came out over 4 kJ/mol lower. The largest fall in a barrier was 41 kJ/mol (13%). The reaction enthalpies moved by a mean of 0.1 kJ/mol (0.04%). That leaves out 1 whose repeat hadn't ended.", "products_less_reactants": {"enthalpy_at_298_K_kJ_per_mol": {"ωB97M-V": 116.8, "PBE0-D3(BJ)": 129.4, "r²SCAN-D4": 120.3, "ωB97M(2)": 116.8, "CCSD(T)": 113.4}, "agreement": "The 5 values agree on its sign. They span 16 kJ/mol, or 14% of ωB97M-V's.", "its_parts_kJ_per_mol": {"ωB97M-V electronic energy": 132.8, "spin–orbit shift": 0.4, "PBE0-D3(BJ) zero-point energy": -15.7, "heating to 298 K": -0.6}, "PBE0-D3(BJ)_entropy_at_298_K_J_per_mol_K": 143, "ωB97M-V_Gibbs_energy_at_1_bar_kJ_per_mol": {"298 K": 74, "500 K": 42, "700 K": 9}, "D3(BJ)_dispersion's_part_of_PBE0's_value_kJ_per_mol": 15.0}, "barrier": {"path": "One step, in the reactant's spin, in which a hydrogen moves from the ligand's β carbon to the centre, through a four-membered ring. No other mechanism was searched, and one may be faster.", "search": "It's the lowest found in 40 tries with the learned potential OrbMol-v2, refined in ωB97M-V. Only the potential's own saddle, which lies close by, was followed downhill to both sides.", "check_against_measurements": "This reaction counts as unchecked, as the check had too few cases like it. A check on 9 measured activation energies (of β-hydride elimination from alkyls of B, Al and Ga, and of the decay of SiH4, Si2H6 and GeH4) missed its marks, as only 5 gave a saddle in PBE0. With ωB97M-V added for such saddles, 9 of the same cases give one, and ωB97M-V is off by a mean of 10 kJ/mol (6.3%), and most on Si2H6, whose saddle lies under its products. Its changes between like molecules are 83% off, and too few are clear for a verdict.", "notes": ["PBE0-D3(BJ) gave no saddle here that could be followed down to both sides, so for this barrier the structures and vibrations of the saddle and the reactants are ωB97M-V's.", "In enthalpy the saddle lies below the separate products, so parting those takes more than this barrier."], "from_the_separate_reactants_to_the_saddle_without_tunnelling": {"enthalpy_at_298_K_kJ_per_mol": {"ωB97M-V": 107.1, "PBE0-D3(BJ)": 113.5, "r²SCAN-D4": 103.6, "ωB97M(2)": 103.8, "CCSD(T)": 106.3}, "agreement": "The 5 values agree on its sign. They span 10 kJ/mol, or 9% of ωB97M-V's.", "its_parts_kJ_per_mol": {"ωB97M-V electronic energy": 116.0, "spin–orbit shift": 0.6, "ωB97M-V zero-point energy": -3.8, "heating to 298 K": -5.7}, "ωB97M-V_entropy_at_298_K_J_per_mol_K": -42, "ωB97M-V_Gibbs_energy_at_1_bar_kJ_per_mol": {"298 K": 120, "500 K": 125, "700 K": 129}, "D3(BJ)_dispersion's_part_of_PBE0's_value_kJ_per_mol": -5.2}, "saddle_in_ωB97M-V_with_PBE0's_charges_and_orders": {"imaginary_wavenumber_cm⁻¹": 220, "breaking": [{"bond": "C–H", "length_Å": 1.881, "order": 0.23}, {"bond": "Hf–C", "length_Å": 2.546, "order": 0.31}], "forming": [{"bond": "Hf–H", "length_Å": 1.883, "order": 0.58}], "moving_hydrogen's_intrinsic_charge_e": -0.2, "centre's_intrinsic_charge_e": 1.19, "atoms_Å": "Hf 0.000 0.000 0.000; C -2.433 0.481 0.042; C -1.872 1.476 -0.791; C -1.863 2.951 -0.534; C -1.357 0.822 -1.933; C -1.611 -0.566 -1.809; C -2.279 -0.778 -0.585; H -2.884 0.659 1.006; H -2.712 3.429 -1.026; H -1.927 3.161 0.532; H -0.952 3.411 -0.915; H -0.861 1.305 -2.759; H -1.346 -1.326 -2.527; H -2.596 -1.727 -0.187; C -1.097 -1.546 2.606; C -0.118 -1.784 1.444; H -1.118 -2.378 3.314; H -0.839 -0.652 3.179; H -2.124 -1.407 2.256; H 0.871 -1.997 1.865; H -0.405 -2.705 0.924; C 1.976 -0.738 -1.678; C 1.479 -1.813 -1.005; H 1.609 -0.470 -2.658; H 1.225 0.893 -1.117; H 2.919 -0.290 -1.402; H 1.995 -2.222 -0.150; H 0.684 -2.413 -1.426; C 1.829 0.869 1.714; C 0.460 1.526 1.516; H 2.024 0.007 1.021; H 1.956 0.424 2.700; H 2.658 1.544 1.511; H -0.149 1.496 2.420; H 0.548 2.558 1.184"}}, "rates": {"method": "Transition-state theory for this one path, with no tunnelling or recrossing. It's capped where the step or its reverse would outrun the collisions of hard spheres 5 Å across. It's the forward rate alone, in the high-pressure limit, so a small molecule at a reactor's pressure can be far slower, and a surface far faster. The rates aren't checked against measurements, and an error of 10 kJ/mol changes one 8-fold at 300 °C. The methods share their entropies, whose error can be tenfold too, and isn't in the spread.", "200 °C": {"log10_of_the_rate_per_s": {"ωB97M-V": -0.7, "PBE0-D3(BJ)": -1.4, "r²SCAN-D4": -0.3, "ωB97M(2)": -0.3, "CCSD(T)": -0.6}, "spread_across_methods_in_powers_of_ten": 1.1, "in_ωB97M-V": {"set_by": "the saddle", "ΔH_kJ_per_mol": 106, "log10_of_the_prefactor_of_exp(−ΔH/RT)_per_s": 11.0}}, "300 °C": {"log10_of_the_rate_per_s": {"ωB97M-V": 1.5, "PBE0-D3(BJ)": 1.0, "r²SCAN-D4": 1.9, "ωB97M(2)": 1.9, "CCSD(T)": 1.6}, "spread_across_methods_in_powers_of_ten": 0.9, "in_ωB97M-V": {"set_by": "the saddle", "ΔH_kJ_per_mol": 105, "log10_of_the_prefactor_of_exp(−ΔH/RT)_per_s": 11.1}}, "400 °C": {"log10_of_the_rate_per_s": {"ωB97M-V": 3.2, "PBE0-D3(BJ)": 2.7, "r²SCAN-D4": 3.4, "ωB97M(2)": 3.4, "CCSD(T)": 3.2}, "spread_across_methods_in_powers_of_ten": 0.8, "in_ωB97M-V": {"set_by": "the saddle", "ΔH_kJ_per_mol": 105, "log10_of_the_prefactor_of_exp(−ΔH/RT)_per_s": 11.3}}}, "species": [{"species": "Hf(MeCp)Et3", "name": "triethyl(methylcyclopentadienyl)hafnium", "formula": "C12H22Hf", "spin": "singlet", "starts_relaxed": {"by the learned potential": 32, "by DFT, until clearly higher": 2}, "in_PBE0-D3(BJ)": {"bonds_to_the_centre": [{"ligand": "MeCp", "count": 1, "binds": "by 5 of its 5 possible donor atoms", "distances_Å": {"Hf–C": [2.494, 2.495, 2.497, 2.497, 2.511]}, "sum_of_those_bonds'_orders": 1.2, "ligand's_intrinsic_charge_e": -0.28}, {"ligand": "Et", "count": 3, "distances_Å": {"Hf–C": 2.223}, "bond_order": 0.81, "relaxed_force_constant_N_per_m": 174, "ligand's_intrinsic_charge_e": -0.39}], "angles_degrees": {"C–Hf–C": [104, 106], "C–Hf–MeCp": [113, 114]}, "centre's_charge_e": {"intrinsic": 1.43, "Bader": 2.24}, "dipole_moment_D": 1.31, "highest_filled_level_eV": -6.51, "orbital_gap_eV": 5.88, "zero_point_energy_kJ_per_mol": 791.6, "entropy_at_298_K_J_per_mol_K": 588, "strongest_harmonic_infrared_bands_[cm⁻¹,km/mol]": [[820, 114], [3017, 178], [3049, 58], [3074, 100], [3090, 112]], "atoms_Å": "Hf 0.000 0.000 0.000; C -1.252 0.455 -2.113; C -1.968 -0.569 -1.453; C -2.147 -1.971 -1.929; C -2.484 -0.018 -0.258; C -2.095 1.339 -0.188; C -1.334 1.632 -1.335; H -0.725 0.345 -3.049; H -3.057 -2.059 -2.529; H -1.311 -2.290 -2.551; H -2.237 -2.667 -1.094; H -3.067 -0.552 0.476; H -2.318 2.024 0.616; H -0.873 2.580 -1.564; C -0.965 -0.958 2.888; C -0.346 -1.503 1.601; H -0.966 -1.689 3.703; H -0.430 -0.078 3.256; H -2.003 -0.652 2.734; H 0.676 -1.865 1.812; H -0.896 -2.387 1.258; C 2.373 0.169 -2.134; C 1.571 -0.849 -1.324; H 3.230 -0.275 -2.649; H 1.756 0.648 -2.899; H 2.767 0.972 -1.504; H 2.241 -1.352 -0.605; H 1.203 -1.649 -1.977; C 2.246 1.133 1.750; C 1.008 1.687 1.035; H 2.941 0.650 1.056; H 1.982 0.385 2.505; H 2.818 1.909 2.269; H 0.345 2.181 1.755; H 1.303 2.467 0.322"}}, {"species": "Hf(MeCp)HEt2", "name": "diethylhydrido(methylcyclopentadienyl)hafnium", "formula": "C10H18Hf", "spin": "singlet", "starts_relaxed": {"by the learned potential": 32, "by DFT, until clearly higher": 3}, "in_PBE0-D3(BJ)": {"bonds_to_the_centre": [{"ligand": "MeCp", "count": 1, "binds": "by 5 of its 5 possible donor atoms", "distances_Å": {"Hf–C": [2.474, 2.477, 2.485, 2.49, 2.5]}, "sum_of_those_bonds'_orders": 1.25, "ligand's_intrinsic_charge_e": -0.25}, {"ligand": "H", "count": 1, "distances_Å": {"Hf–H": 1.863}, "bond_order": 0.8, "relaxed_force_constant_N_per_m": 155, "ligand's_intrinsic_charge_e": -0.34}, {"ligand": "Et", "count": 2, "distances_Å": {"Hf–C": 2.195}, "bond_order": 0.87, "relaxed_force_constant_N_per_m": 160, "ligand's_intrinsic_charge_e": -0.35}], "angles_degrees": {"C–Hf–C": [105], "C–Hf–H": [105, 111], "C–Hf–MeCp": [113, 114], "H–Hf–MeCp": [108]}, "centre's_charge_e": {"intrinsic": 1.23, "Bader": 2.17}, "dipole_moment_D": 1.58, "highest_filled_level_eV": -6.56, "orbital_gap_eV": 5.87, "zero_point_energy_kJ_per_mol": 641.8, "entropy_at_298_K_J_per_mol_K": 512, "strongest_harmonic_infrared_bands_[cm⁻¹,km/mol]": [[539, 83], [657, 77], [820, 91], [1638, 309], [3023, 65]], "atoms_Å": "Hf 0.000 0.000 0.000; C 2.215 1.127 0.006; C 2.487 -0.260 -0.025; C 3.227 -1.044 1.005; C 1.994 -0.746 -1.259; C 1.446 0.334 -1.983; C 1.585 1.497 -1.203; H 2.445 1.788 0.829; H 2.901 -2.084 1.027; H 3.085 -0.626 2.002; H 4.299 -1.038 0.790; H 2.031 -1.774 -1.589; H 0.970 0.271 -2.950; H 1.244 2.485 -1.465; H -1.054 1.513 -0.262; C -0.725 -2.541 -2.130; C -1.093 -1.640 -0.966; H 0.044 -3.261 -1.836; H -0.323 -1.971 -2.970; H -1.572 -3.121 -2.512; H -1.513 -2.236 -0.141; H -1.924 -0.958 -1.261; C -1.425 -0.384 2.187; C 0.090 -0.542 2.127; H -1.949 -1.336 2.264; H -1.772 0.276 2.983; H -1.866 0.112 1.275; H 0.609 0.178 2.763; H 0.424 -1.544 2.394"}}, {"species": "C2H4", "name": "ethylene", "formula": "C2H4", "smiles": "C=C", "spin": "singlet"}], "run_times": ["search over shapes, conformers and spins, with the learned potential OrbMol-v2, 3 runs (6 to 35 atoms): 14 to 430 s each on 4 vCPUs (AMD EPYC).", "PBE0-D3(BJ) relaxations and vibrations, in the DFT code, 2 runs (29 to 35 atoms): 818 to 937 s each on 16 vCPUs (AMD EPYC).", "single points in four functionals, with PBE0's charges and bond orders, in the DFT code, 4 runs (29 to 35 atoms): 217 to 361 s each on 16 vCPUs (AMD EPYC).", "PBE0-D3(BJ) relaxations and vibrations, in the DFT code (6 atoms): 10 s on 4 vCPUs (AMD EPYC).", "single points in four functionals, with PBE0's charges and bond orders, in the DFT code (6 atoms): 17 s on 4 vCPUs (AMD EPYC).", "PBE0 single points without and with spin–orbit coupling, in the DFT code, 3 runs (35 atoms): 35 to 45 s each on 16 vCPUs (AMD EPYC).", "CCSD(T) in a triple-zeta basis, and MP2 in a quadruple-zeta one, in the DFT code (35 atoms): 89 s on one H100.", "PBE0 single points without and with spin–orbit coupling, in the DFT code (29 atoms): 39 s on 8 vCPUs (AMD EPYC).", "CCSD(T) in a triple-zeta basis, and MP2 in a quadruple-zeta one, in the DFT code, 3 runs (29 to 35 atoms): 60 to 121 s each on one H200.", "PBE0 single points without and with spin–orbit coupling, in the DFT code (6 atoms): 3 s on 4 vCPUs (AMD EPYC).", "CCSD(T) in a triple-zeta basis, and MP2 in a quadruple-zeta one, in the DFT code (6 atoms): 5 s on 4 vCPUs (AMD EPYC).", "search for the saddle point, with the learned potential OrbMol-v2 (35 atoms): 2,005 s on 4 vCPUs (AMD EPYC).", "PBE0-D3(BJ) saddle search and vibrations, in the DFT code (35 atoms): 629 s on 16 vCPUs (AMD EPYC).", "ωB97M-V saddle search, relaxations and vibrations, in the DFT code (35 atoms): 786 s on 32 vCPUs (AMD EPYC)."]}